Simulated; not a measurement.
{"formula": "Ba2InRuO6", "space_group": "Fm-3m", "property": "band gap", "method": {"name": "HSE06, without phonons or spin–orbit coupling", "program": "dft", "known_error": "In our one test on a magnet of a 4d or 5d metal HSE06's gap was about 2 eV wider than the measured one, and in 44 magnetic insulators of 3d metals it missed by 0.7 eV on average."}, "notes": ["Whether the gap is direct is judged in the zone of the magnetic cell, which is twice as large as the crystal's primitive cell and folds its bands.", "Excitations within a partly filled d shell can absorb light far below this gap.", "HSE06 with spin–orbit coupling isn't set up here for magnets.", "Spin–orbit coupling, which is left out, may change this gap.", "The remaining notes are on the crystal's structure and ground state.", "r²SCAN can choose the wrong magnetic order, or give one to a crystal that really has none."], "caution": "The crystal's structure or ground state is in some doubt; see the notes after the results.", "values": {"band_gap_eV": 2.57, "gap_type": "indirect", "least_direct_gap_eV": 2.71, "band_gap_with_spin_orbit_eV": null}, "structure": {"cell": {"a": 8.216}, "sites": [["Ba", "8c", 0.25, 0.25, 0.25], ["In", "4a", 0, 0, 0], ["Ru", "4b", 0.5, 0.5, 0.5], ["O", "24e", 0.2614, 0, 0]], "relaxed_in": "r²SCAN", "starting_structure": "a calculated one from the Alexandria database"}, "ground_state": {"method": "r²SCAN", "program": "dft", "energy_above_hull_meV_per_atom": 0, "band_gap_eV": 1.26, "magnetic_order": "antiferromagnetic"}, "notes_on_the_results": {"notes": ["The remaining notes are on the crystal's structure and ground state.", "The ground state leaves out spin–orbit coupling, which is strong on Ru, and can change or remove the moments, and with them the order and any gap."]}, "run_times": {"this_property": ["HSE06 single point with band energies (20 atoms, 32 k-points, bands at 1 k-point, spin-polarised): 34 s on 16 vCPUs (AMD EPYC)."]}}